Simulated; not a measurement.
{"formula": "K3Tl3PbBr8", "space_group": "R-3m", "property": "orbital make-up of the electronic states", "method": {"name": "r²SCAN+rVV10, with Löwdin's projections of the states", "program": "our DFT code", "known_error": "In our tests on 61 crystals, our DFT code and VASP agreed within 0.05 eV on a centre and 1 point on a share nine times in ten, but another choice of orbitals often changes a share by 10 to 60% of itself, and typically moves a centre by 0.1 eV, or by 0.3 for an early metal's d and 0.7 for a metal's p."}, "notes": ["Our DFT code projects the states on free atoms' orbitals, made orthogonal by Löwdin's method, and our own script averages over energy, so counts and shares are approximate.", "A shell's centre is the mean energy of the middle 80% of its filled states, over all its element's atoms, and its marks are the means around their 10% and 90% points. Its count includes its share of the bonds, so a formally empty shell has one too.", "Energies are from the valence-band top, and states are counted down to −17 eV. A shell may have gaps between its marks, so its centre is a mean and needn't be a level. Weight in a distant band can pull a mark far out, and the centre too.", "The shares of the highest filled and the lowest empty state are means over any states that are degenerate with them. Those within 0.3 eV can differ, since a flatter band nearby can outweigh that state.", "The rest of the states lies in shells that aren't named, such as most elements' outer s, or in no orbital, as between the atoms. Most metals' empty p shells aren't projected on, so their neighbours' counts and shares take in part of that weight.", "These states are calculated without spin–orbit coupling, which would split Br 4p, Pb 6p and Tl 6p.", "The remaining notes are on the crystal's structure and ground state.", "Without spin–orbit coupling, the gap in r²SCAN+rVV10 of a halide of Tl or Pb is typically about 10% too narrow.", "With spin–orbit coupling a gap in r²SCAN+rVV10 is usually too narrow, so it needn't be nearer the real one than the gap without."], "structure": {"cell": {"a": 9.275, "c": 22.74}, "sites": [["K", "9d", 0.5, 0, 0.5], ["Tl", "9e", 0.5, 0, 0], ["Pb", "3b", 0, 0, 0.5], ["Br", "6c", 0, 0, 0.2476], ["Br", "18h", 0.1563, 0.8437, 0.5758]], "relaxed_in": "r²SCAN+rVV10", "starting_structure": "a calculated one from the Alexandria database"}, "values": {"filled_shells": {"K 3p": {"electrons_per_atom": 6.0, "centre_eV": -12.2, "lower_mark_eV": -12.3, "upper_mark_eV": -12.1}, "Tl 6s": {"electrons_per_atom": 2.0, "centre_eV": -3.28, "lower_mark_eV": -4.2, "upper_mark_eV": -0.2}, "Tl 6p": {"electrons_per_atom": 0.8, "centre_eV": null, "lower_mark_eV": null, "upper_mark_eV": -1.4}, "Pb 6s": {"electrons_per_atom": 2.0, "centre_eV": -6.27, "lower_mark_eV": -7.1, "upper_mark_eV": -0.2}, "Pb 6p": {"electrons_per_atom": 1.4, "centre_eV": null, "lower_mark_eV": null, "upper_mark_eV": -1.9}, "Br 4p": {"electrons_per_atom": 5.5, "centre_eV": -1.4, "lower_mark_eV": -2.6, "upper_mark_eV": -0.5}}, "shares_within_0.3_eV_of_the_valence_band_top_percent": {"Br 4p": 74, "Tl 6s": 19, "Pb 6s": 5, "the rest": 2}, "shares_within_0.3_eV_of_the_conduction_band_bottom_percent": {"Tl 6p": 45, "Pb 6p": 31, "Br 4p": 6, "the rest": 17}, "shares_of_the_highest_filled_state_percent": {"Br 4p": 74, "Tl 6s": 25, "the rest": 1}, "shares_of_the_lowest_empty_state_percent": {"Tl 6p": 43, "Pb 6p": 31, "Br 4p": 4, "Tl 6s": 1, "the rest": 21}}, "ground_state": {"method": "r²SCAN+rVV10", "program": "our DFT code", "energy_above_hull_meV_per_atom": 33, "magnetic_order": "none"}, "notes_on_the_results": {"notes": ["Part of Tl 6p lies far down, among the s bands, which pull its lower mark down to −13.7 eV, and can pull its centre too, which comes out at −3.64 eV, so neither is given as a value.", "Part of Pb 6p lies far down, among the s bands, which pull its lower mark down to −13.0 eV, and can pull its centre too, which comes out at −3.27 eV, so neither is given as a value.", "The highest energy at which K 3p holds most of the states is −12.09 eV, and the next band begins 2.30 eV above that."]}, "run_times": {"this_property": ["Our DFT code, r²SCAN+rVV10 single point with density of states (15 atoms, 4×4×4 k-mesh, 8×8×8 k-mesh for the density of states): 41 s on 16 vCPUs (Intel Xeon)."]}}